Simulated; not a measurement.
{"formula": "SrRuTeO6", "space_group": "P312", "property": "electronic permittivity and Born charges", "method": {"name": "HSE06 perturbation theory, with the ions held, on the structure from r²SCAN, in its magnetic order", "program": "dft", "known_error": "In our tests of HSE06 on 15 magnetic insulators, beside four in which it gave no value or didn't finish, the electronic permittivity was typically 6% from the measured one, and no crystal's mean error was much over 10%, except in two compounds of Eu, whose values were 20 and 51% too high, but no tested crystal had a moment on a 4d or 5d metal."}, "notes": ["The indices and the reflectance, at normal incidence, hold well below the gap and above the vibrations, and the polarisability is by Clausius and Mossotti's relation. A single permittivity is a mean over directions, and the single index and the reflectance follow from the mean electronic permittivity. The principal indices are listed lowest first, and the birefringence is their spread.", "Tensors have x along a and y in the plane of a and b, and a Born tensor is that of the atom at its site's listed position, with a row for each direction of the field.", "The structure's stability wasn't tested in HSE06.", "The values leave out spin–orbit coupling.", "The remaining notes are on the crystal's structure and ground state.", "The magnetic orders were compared without spin–orbit coupling, which is strong on Ru, and can change which is lowest.", "r²SCAN can choose the wrong magnetic order, or give one to a crystal that really has none."], "caution": "Some of these results are doubtful; see the notes after them.", "structure": {"cell": {"a": 5.241, "c": 5.361}, "sites": [["Sr", "1a", 0, 0, 0], ["Ru", "1d", "1/3", "2/3", 0.5], ["Te", "1f", "2/3", "1/3", 0.5], ["O", "6l", 0.3829, 0.0069, 0.7036]], "relaxed_in": "r²SCAN", "starting_structure": "a calculated one from the Alexandria database"}, "values": {"electronic_permittivity": 3.94, "refractive_index": 1.99, "principal_refractive_indices": [1.724, 2.105, 2.105], "birefringence": 0.381, "reflectance_below_the_gap": 0.109, "electronic_polarisability_Å3_per_formula_unit": 15.1, "electronic_permittivity_tensor": [[4.43, 0, 0], [0, 4.43, 0], [0, 0, 2.97]], "born_charges_e": [{"site": "Sr", "mean": 2.75, "tensor": [[2.47, 0, 0], [0, 2.47, 0], [0, 0, 3.33]]}, {"site": "Ru", "mean": 3.48, "tensor": [[4.16, 0, 0], [0, 4.16, 0], [0, 0, 2.11]]}, {"site": "Te", "mean": 4.88, "tensor": [[6.08, 0, 0], [0, 6.08, 0], [0, 0, 2.48]]}, {"site": "O", "mean": -1.85, "tensor": [[-1.5, 0.35, 0.45], [0.13, -2.74, -0.43], [0.5, -0.2, -1.32]]}]}, "ground_state": {"method": "r²SCAN", "program": "dft", "energy_above_hull_meV_per_atom": 0, "magnetic_order": "antiferromagnetic", "kind_of_order_is_decided_in_this_method": false}, "notes_on_the_results": {"notes": ["Where the gap without exact exchange is narrow or closed, as it is here, HSE06's electronic permittivity can be far off.", "The remaining notes are on the crystal's structure and ground state.", "The magnetic order is undecided, since the lowest states are too close to rank with confidence.", "The gap depends on the order: in r²SCAN and on the same k-points, another state, with a net moment of 2.0 μB per formula unit, has a gap that is 0.10 eV narrower.", "Without a U, the gap in r²SCAN of a compound with moments on an open d shell can be several times too narrow."]}, "run_times": {"this_property": ["HSE06 single point (18 atoms, 48 k-points, spin-polarised): 99 s on 16 vCPUs (Intel Xeon).", "HSE06 DFPT permittivity and Born charges with their ground state (18 atoms, 48 k-points, further k-points of its own for the field's response, spin-polarised): 2.9 min on 32 vCPUs (AMD EPYC).", "Together these used 2.0 vCPU-hours."]}}